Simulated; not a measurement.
{"formula": "Y2CoAgC", "space_group": "P4/mmm", "property": "electric field gradients and quadrupole couplings", "method": {"name": "r²SCAN", "program": "dft", "known_error": "In our tests on 74 crystals, none a known magnet or with a U, 83 quadrupole couplings lay typically 10% from the measured ones, but small ones can be far off, and in four salts with nearly degenerate d orbitals Fe's Mössbauer splittings were mostly 1.6 to 3 times too large."}, "notes": ["The gradients are for atoms at rest. Vzz is the tensor's principal value of largest size. A coupling is the size of eQVzz/h, for the isotope's tabulated quadrupole moment Q (Stone, IAEA, INDC(NDS)-0833, 2021).", "The gradients are those of the magnetic state, whose order, uneven filling of the orbitals or slight distortion can give a site a gradient or an asymmetry that the structure's symmetry forbids. Where it makes a site's atoms differ, the largest is given. An NQR line leaves out the hyperfine field of that order, which would split it.", "The remaining notes are on the crystal's structure and ground state.", "r²SCAN can give a metal moments that are too large, or that the real one lacks, and can choose the wrong order."], "caution": "Some of these results are doubtful; see the notes after them.", "structure": {"cell": {"a": 5.019, "c": 3.637}, "sites": [["Y", "2e", 0, 0.5, 0.5], ["Co", "1a", 0, 0, 0], ["Ag", "1c", 0.5, 0.5, 0], ["C", "1b", 0, 0, 0.5]], "relaxed_in": "r²SCAN", "starting_structure": "a calculated one from the Open Quantum Materials Database"}, "values": {"sites": {"Y": {"Vzz_1e21_V_per_m2": -15.1, "asymmetry": 0.18}, "Co": {"Vzz_1e21_V_per_m2": -7.8, "asymmetry": 0.0, "Vzz_axis": "along c (towards a neighbouring C)", "isotope": "59Co", "quadrupole_coupling_size_MHz": 79.3, "highest_NQR_line_MHz": 17.0}, "Ag": {"Vzz_1e21_V_per_m2": -2.1, "asymmetry": 0.0}, "C": {"Vzz_1e21_V_per_m2": -2.68, "asymmetry": 0.0}}}, "ground_state": {"method": "r²SCAN", "program": "dft", "energy_above_hull_meV_per_atom": 0, "magnetic_order": "antiferromagnetic"}, "notes_on_the_results": {"notes": ["By Löwdin's projections, Co's d orbitals hold 7.71 electrons, and dxy + dx²−y² − (dxz + dyz)/2 − dz² is +0.49, with z along the axis of Vzz. These counts move charge from anions to cations, so they compare only between sites with like neighbours, and to about 0.03 electron. A positive imbalance makes Vzz more positive, but uneven p orbitals, which aren't counted, often outweigh it.", "At Y, Ag and C, a coarser mesh of k-points may change the gradient by up to a quarter, or by 0.04 × 10²¹ V/m² where it is small."]}, "run_times": {"this_property": ["r²SCAN single point with electric field gradients, 2 runs (10 atoms, spin-polarised): 21 s (972 k-points) and 36 s (2,048 k-points) on 16 vCPUs (AMD EPYC).", "r²SCAN single point (10 atoms, 490 k-points, spin-polarised): 17 s on 16 vCPUs (AMD EPYC).", "Together these used 20 vCPU-minutes."]}}